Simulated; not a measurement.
{"formula": "ZnP2", "space_group": "P4_32_12", "property": "Bader charges", "method": {"name": "r²SCAN, with Bader's analysis of the density", "program": "our DFT code", "known_error": "In our tests on over 100 crystals, our DFT code's and VASP's mean charges of an element differed by 0.01 e in the median, and by about 0.3 e at most, in perchlorates, where our DFT code's match a calculation with all the electrons."}, "notes": ["A Bader charge is not an oxidation state: in a salt it's usually smaller, and in an alloy it also counts how the atoms share the space.", "Our own script averages the atoms' charges, and gives any maximum of the density on a bond between two like atoms of a non-metal or metalloid to those atoms.", "The remaining notes are on the crystal's structure and ground state.", "The gap in r²SCAN is typically 20 to 30% too narrow, by our tests."], "values": {"mean_charges_e": {"Zn": 0.65, "P": -0.33}, "mean_basin_volumes_Å3": {"Zn": 15.2, "P": 21.9}}, "structure": {"cell": {"a": 5.059, "c": 18.43}, "sites": [["Zn", "8b", 0.1373, 0.3456, 0.1991], ["P", "8b", 0.0087, 0.0178, 0.374], ["P", "8b", 0.1808, 0.6967, 0.441]], "relaxed_in": "r²SCAN", "starting_structure": "a measured one from the Crystallography Open Database"}, "ground_state": {"method": "r²SCAN", "program": "our DFT code", "energy_above_hull_meV_per_atom": 0, "magnetic_order": "none"}, "run_times": {"this_property": ["Our DFT code, r²SCAN single point with Bader charges (24 atoms, 98 k-points): 55 s on 4 vCPUs (AMD EPYC)."]}}